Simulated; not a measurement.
{"series": "Cd on In in InAs", "what_changes": "the dopant's concentration, and with it the shape of its ordered array", "about": "These values are gathered from the members' own records, and the series may have further members that aren't given here. A pair of members is compared in the methods that have both. The methods disagree on it if two put it in opposite orders, each by more than any stated margin, and it's otherwise too close to tell if one is within that margin. Signs are counted likewise. A percentage is null where the mean size is within the margin. Agreement between methods doesn't show that they're right.", "quantities": [{"quantity": "free electrons for each dopant, with holes negative", "methods_and_checks": ["Plane-wave PAW calculations in VASP 6.6.1 (our patched build) of ordered supercells with the undoped lattice, on r²SCAN's structures (with rVV10 in a layered host), with no spin–orbit coupling. Our own script unfolds their bands onto the host's."], "members": [{"member": "1.56% of the In sites (2.8×10²⁰ cm⁻³)", "r²SCAN": -1.0, "TASK": -1.0, "LAK": -1.0}, {"member": "3.12% of the In sites (5.6×10²⁰ cm⁻³)", "HSE06": -1.0, "r²SCAN": -1.0, "TASK": -1.0, "LAK": -1.0}, {"member": "3.7% of the In sites (6.6×10²⁰ cm⁻³)", "HSE06": -1.0, "r²SCAN": -1.0, "TASK": -1.0, "LAK": -1.0}, {"member": "6.25% of the In sites (1.1×10²¹ cm⁻³)", "HSE06": -1.0, "r²SCAN": -1.0, "TASK": -1.0, "LAK": -1.0}], "agreement": {"margin": 0.15, "all methods": {"on_each_member's_sign": {"agree": 4, "disagree": 0}, "on_each_pair's_order": {"agree": 0, "disagree": 0, "too_close_to_tell": 6}}, "TASK against r²SCAN": {"on_each_member's_sign": {"agree": 4, "disagree": 0}, "on_each_pair's_order": {"agree": 0, "disagree": 0, "too_close_to_tell": 6}, "mean_difference": 0.0, "mean_absolute_difference_as_percent_of_the_mean_size": 0.0, "mean_absolute_difference_in_changes_between_members_as_percent_of_their_mean_size": null}, "LAK against r²SCAN": {"on_each_member's_sign": {"agree": 4, "disagree": 0}, "on_each_pair's_order": {"agree": 0, "disagree": 0, "too_close_to_tell": 6}, "mean_difference": 0.0, "mean_absolute_difference_as_percent_of_the_mean_size": 0.0, "mean_absolute_difference_in_changes_between_members_as_percent_of_their_mean_size": null}, "HSE06 against r²SCAN": {"on_each_member's_sign": {"agree": 3, "disagree": 0}, "on_each_pair's_order": {"agree": 0, "disagree": 0, "too_close_to_tell": 3}, "mean_difference": 0.0, "mean_absolute_difference_as_percent_of_the_mean_size": 0.0, "mean_absolute_difference_in_changes_between_members_as_percent_of_their_mean_size": null}}}, {"quantity": "the change in the gap between the host's band edges, at the undoped lattice, in eV", "methods_and_checks": ["Plane-wave PAW calculations in VASP 6.6.1 (our patched build) of ordered supercells with the undoped lattice, on r²SCAN's structures (with rVV10 in a layered host), with no spin–orbit coupling. Our own script unfolds their bands onto the host's. None of these functionals has the carriers' dynamical screening, which narrows a real doped crystal's gap, and only the hybrid has part of their exchange. The gap's narrowing by carriers missed our check: for Si in β-Ga₂O₃ and Zn in GaAs, HSE06 gave only about 12% of that inferred from measurements, and the meta-GGAs about 5%. For 11 isovalent dopants in tetrahedral hosts and In₂O₃, HSE06's change of gap, with the lattice free, always had the measured sign, and a median error of 0.02 eV, or 18% (15 to 34% in the meta-GGAs). It missed our check on the differences between one host's dopants. The array's shape matters. For 147 dopants in two shapes of cell, scaled to one concentration, r²SCAN's change of gap differed by a median of 0.012 eV (28% of it), and for one in ten by over 0.04 eV, or more than its own size. The edges are the host's own, at Γ and at Γ, and each is the mean of any states that the dopant splits, at one k-point of the cell. Its own states, a split-off one or another valley may lie further into the gap."], "members": [{"member": "1.56% of the In sites (2.8×10²⁰ cm⁻³)", "r²SCAN": -0.009, "TASK": -0.011, "LAK": -0.016}, {"member": "3.12% of the In sites (5.6×10²⁰ cm⁻³)", "HSE06": -0.015, "r²SCAN": 0.001, "TASK": 0.0, "LAK": -0.01}, {"member": "3.7% of the In sites (6.6×10²⁰ cm⁻³)", "HSE06": -0.034, "r²SCAN": -0.012, "TASK": -0.014, "LAK": -0.024}, {"member": "6.25% of the In sites (1.1×10²¹ cm⁻³)", "HSE06": -0.005, "r²SCAN": 0.017, "TASK": 0.018, "LAK": -0.001}], "agreement": {"margin": 0.01, "all methods": {"on_each_member's_sign": {"agree": 1, "disagree": 0, "too_close_to_tell": 3}, "on_each_pair's_order": {"agree": 3, "disagree": 0, "too_close_to_tell": 3}}, "TASK against r²SCAN": {"on_each_member's_sign": {"agree": 2, "disagree": 0, "too_close_to_tell": 2}, "on_each_pair's_order": {"agree": 4, "disagree": 0, "too_close_to_tell": 2}, "mean_difference": -0.001, "mean_absolute_difference_as_percent_of_the_mean_size": null, "mean_absolute_difference_in_changes_between_members_as_percent_of_their_mean_size": 10.3}, "LAK against r²SCAN": {"on_each_member's_sign": {"agree": 1, "disagree": 0, "too_close_to_tell": 3}, "on_each_pair's_order": {"agree": 3, "disagree": 0, "too_close_to_tell": 3}, "mean_difference": -0.012, "mean_absolute_difference_as_percent_of_the_mean_size": null, "mean_absolute_difference_in_changes_between_members_as_percent_of_their_mean_size": 35.1}, "HSE06 against r²SCAN": {"on_each_member's_sign": {"agree": 1, "disagree": 0, "too_close_to_tell": 2}, "on_each_pair's_order": {"agree": 2, "disagree": 0, "too_close_to_tell": 1}, "mean_difference": -0.02, "mean_absolute_difference_as_percent_of_the_mean_size": null, "mean_absolute_difference_in_changes_between_members_as_percent_of_their_mean_size": 20.7}}}, {"quantity": "the change in the gap once the lattice is free, in eV", "methods_and_checks": ["Plane-wave PAW calculations in VASP 6.6.1 (our patched build) of ordered supercells with the undoped lattice, on r²SCAN's structures (with rVV10 in a layered host), with no spin–orbit coupling. Our own script unfolds their bands onto the host's. None of these functionals has the carriers' dynamical screening, which narrows a real doped crystal's gap, and only the hybrid has part of their exchange. The gap's narrowing by carriers missed our check: for Si in β-Ga₂O₃ and Zn in GaAs, HSE06 gave only about 12% of that inferred from measurements, and the meta-GGAs about 5%. For 11 isovalent dopants in tetrahedral hosts and In₂O₃, HSE06's change of gap, with the lattice free, always had the measured sign, and a median error of 0.02 eV, or 18% (15 to 34% in the meta-GGAs). It missed our check on the differences between one host's dopants. The array's shape matters. For 147 dopants in two shapes of cell, scaled to one concentration, r²SCAN's change of gap differed by a median of 0.012 eV (28% of it), and for one in ten by over 0.04 eV, or more than its own size. The edges are the host's own, at Γ and at Γ, and each is the mean of any states that the dopant splits, at one k-point of the cell. Its own states, a split-off one or another valley may lie further into the gap. To that is added the undoped host's change of gap, in r²SCAN, under the strain that would free the doped cell."], "members": [{"member": "1.56% of the In sites (2.8×10²⁰ cm⁻³)", "r²SCAN": -0.006, "TASK": -0.008, "LAK": -0.013}, {"member": "3.12% of the In sites (5.6×10²⁰ cm⁻³)", "HSE06": -0.01, "r²SCAN": 0.006, "TASK": 0.005, "LAK": -0.005}, {"member": "3.7% of the In sites (6.6×10²⁰ cm⁻³)", "HSE06": -0.027, "r²SCAN": -0.005, "TASK": -0.008, "LAK": -0.018}, {"member": "6.25% of the In sites (1.1×10²¹ cm⁻³)", "HSE06": 0.006, "r²SCAN": 0.027, "TASK": 0.028, "LAK": 0.009}], "agreement": {"margin": 0.01, "all methods": {"on_each_member's_sign": {"agree": 0, "disagree": 0, "too_close_to_tell": 4}, "on_each_pair's_order": {"agree": 4, "disagree": 0, "too_close_to_tell": 2}}, "TASK against r²SCAN": {"on_each_member's_sign": {"agree": 1, "disagree": 0, "too_close_to_tell": 3}, "on_each_pair's_order": {"agree": 5, "disagree": 0, "too_close_to_tell": 1}, "mean_difference": -0.00125, "mean_absolute_difference_as_percent_of_the_mean_size": 15.9, "mean_absolute_difference_in_changes_between_members_as_percent_of_their_mean_size": 11.8}, "LAK against r²SCAN": {"on_each_member's_sign": {"agree": 0, "disagree": 0, "too_close_to_tell": 4}, "on_each_pair's_order": {"agree": 4, "disagree": 0, "too_close_to_tell": 2}, "mean_difference": -0.0123, "mean_absolute_difference_as_percent_of_the_mean_size": 111.4, "mean_absolute_difference_in_changes_between_members_as_percent_of_their_mean_size": 31.8}, "HSE06 against r²SCAN": {"on_each_member's_sign": {"agree": 0, "disagree": 0, "too_close_to_tell": 3}, "on_each_pair's_order": {"agree": 3, "disagree": 0}, "mean_difference": -0.0197, "mean_absolute_difference_as_percent_of_the_mean_size": 155.3, "mean_absolute_difference_in_changes_between_members_as_percent_of_their_mean_size": 18.7}}}, {"quantity": "the Fermi level's depth into the valence band, in eV", "methods_and_checks": ["Plane-wave PAW calculations in VASP 6.6.1 (our patched build) of ordered supercells with the undoped lattice, on r²SCAN's structures (with rVV10 in a layered host), with no spin–orbit coupling. Our own script unfolds their bands onto the host's. The rise of the absorption edge, or of the Fermi level over the valence edge, missed our check: for 10 donors in oxides and GaN, HSE06's was always above the measured one, by a median of 0.24 eV, or 82%, and the meta-GGAs' by 0.23 to 0.29 eV. It had the right order in 39 of the 41 pairs of one lab's samples that differ by over 0.05 eV. Between two shapes of cell, for 120 donors and acceptors in r²SCAN, the dopant's effect on the Fermi level differed by a median of 0.006 eV (2% of its depth), and for one in ten by over 0.04 eV (9%). Its effect on the mass differed by under 4% of the mass for nine in ten."], "members": [{"member": "1.56% of the In sites (2.8×10²⁰ cm⁻³)", "r²SCAN": 0.113, "TASK": 0.116, "LAK": 0.108}, {"member": "3.12% of the In sites (5.6×10²⁰ cm⁻³)", "HSE06": 0.187, "r²SCAN": 0.175, "TASK": 0.18, "LAK": 0.168}, {"member": "3.7% of the In sites (6.6×10²⁰ cm⁻³)", "HSE06": 0.215, "r²SCAN": 0.2, "TASK": 0.205, "LAK": 0.192}, {"member": "6.25% of the In sites (1.1×10²¹ cm⁻³)", "HSE06": 0.281, "r²SCAN": 0.263, "TASK": 0.27, "LAK": 0.252}], "agreement": {"margin": 0.03, "all methods": {"on_each_member's_sign": {"agree": 4, "disagree": 0}, "on_each_pair's_order": {"agree": 5, "disagree": 0, "too_close_to_tell": 1}}, "TASK against r²SCAN": {"on_each_member's_sign": {"agree": 4, "disagree": 0}, "on_each_pair's_order": {"agree": 5, "disagree": 0, "too_close_to_tell": 1}, "mean_difference": 0.005, "mean_absolute_difference_as_percent_of_the_mean_size": 2.7, "mean_absolute_difference_in_changes_between_members_as_percent_of_their_mean_size": 2.5}, "LAK against r²SCAN": {"on_each_member's_sign": {"agree": 4, "disagree": 0}, "on_each_pair's_order": {"agree": 5, "disagree": 0, "too_close_to_tell": 1}, "mean_difference": -0.00775, "mean_absolute_difference_as_percent_of_the_mean_size": 4.1, "mean_absolute_difference_in_changes_between_members_as_percent_of_their_mean_size": 4.0}, "HSE06 against r²SCAN": {"on_each_member's_sign": {"agree": 3, "disagree": 0}, "on_each_pair's_order": {"agree": 2, "disagree": 0, "too_close_to_tell": 1}, "mean_difference": 0.015, "mean_absolute_difference_as_percent_of_the_mean_size": 7.1, "mean_absolute_difference_in_changes_between_members_as_percent_of_their_mean_size": 6.8}}}, {"quantity": "the holes' optical mass, in free electron masses", "methods_and_checks": ["Plane-wave PAW calculations in VASP 6.6.1 (our patched build) of ordered supercells with the undoped lattice, on r²SCAN's structures (with rVV10 in a layered host), with no spin–orbit coupling. Our own script unfolds their bands onto the host's. The masses missed our check against measured plasma energies: for 10 pairs of host and dopant, HSE06's median error was 32%, and the meta-GGAs' 19 to 34%. In HSE06, Mo in In₂O₃ got no mass, and counts as a miss. P in Ge was within 1%, Sn in In₂O₃ about 10% too light, C in GaAs 45% too heavy, and Nb in SrTiO₃ 65% too light. Two labs' masses for Al in ZnO themselves differ by a factor of 1.8. Between two shapes of cell, for 120 donors and acceptors in r²SCAN, the dopant's effect on the Fermi level differed by a median of 0.006 eV (2% of its depth), and for one in ten by over 0.04 eV (9%). Its effect on the mass differed by under 4% of the mass for nine in ten."], "members": [{"member": "1.56% of the In sites (2.8×10²⁰ cm⁻³)", "r²SCAN": 0.467, "TASK": 0.453, "LAK": 0.485}, {"member": "3.12% of the In sites (5.6×10²⁰ cm⁻³)", "HSE06": 0.441, "r²SCAN": 0.467, "TASK": 0.456, "LAK": 0.485}, {"member": "3.7% of the In sites (6.6×10²⁰ cm⁻³)", "HSE06": 0.449, "r²SCAN": 0.476, "TASK": 0.464, "LAK": 0.494}, {"member": "6.25% of the In sites (1.1×10²¹ cm⁻³)", "HSE06": 0.47, "r²SCAN": 0.496, "TASK": 0.483, "LAK": 0.514}], "agreement": {"margin": 0.04, "all methods": {"on_each_member's_sign": {"agree": 4, "disagree": 0}, "on_each_pair's_order": {"agree": 0, "disagree": 0, "too_close_to_tell": 6}}, "TASK against r²SCAN": {"on_each_member's_sign": {"agree": 4, "disagree": 0}, "on_each_pair's_order": {"agree": 0, "disagree": 0, "too_close_to_tell": 6}, "mean_difference": -0.0125, "mean_absolute_difference_as_percent_of_the_mean_size": 2.6, "mean_absolute_difference_in_changes_between_members_as_percent_of_their_mean_size": null}, "LAK against r²SCAN": {"on_each_member's_sign": {"agree": 4, "disagree": 0}, "on_each_pair's_order": {"agree": 0, "disagree": 0, "too_close_to_tell": 6}, "mean_difference": 0.018, "mean_absolute_difference_as_percent_of_the_mean_size": 3.8, "mean_absolute_difference_in_changes_between_members_as_percent_of_their_mean_size": null}, "HSE06 against r²SCAN": {"on_each_member's_sign": {"agree": 3, "disagree": 0}, "on_each_pair's_order": {"agree": 0, "disagree": 0, "too_close_to_tell": 3}, "mean_difference": -0.0263, "mean_absolute_difference_as_percent_of_the_mean_size": 5.5, "mean_absolute_difference_in_changes_between_members_as_percent_of_their_mean_size": null}}}, {"quantity": "the holes' optical mass over that of the undoped host's rigid bands with as many, less one, in %", "methods_and_checks": ["Plane-wave PAW calculations in VASP 6.6.1 (our patched build) of ordered supercells with the undoped lattice, on r²SCAN's structures (with rVV10 in a layered host), with no spin–orbit coupling. Our own script unfolds their bands onto the host's. Between two shapes of cell, for 120 donors and acceptors in r²SCAN, the dopant's effect on the Fermi level differed by a median of 0.006 eV (2% of its depth), and for one in ten by over 0.04 eV (9%). Its effect on the mass differed by under 4% of the mass for nine in ten."], "members": [{"member": "1.56% of the In sites (2.8×10²⁰ cm⁻³)", "r²SCAN": 3.0, "TASK": 3.0, "LAK": 3.0}, {"member": "3.12% of the In sites (5.6×10²⁰ cm⁻³)", "HSE06": 0.0, "r²SCAN": 1.0, "TASK": 1.0, "LAK": 1.0}, {"member": "3.7% of the In sites (6.6×10²⁰ cm⁻³)", "HSE06": 0.0, "r²SCAN": 1.0, "TASK": 2.0, "LAK": 2.0}, {"member": "6.25% of the In sites (1.1×10²¹ cm⁻³)", "HSE06": 0.0, "r²SCAN": 1.0, "TASK": 1.0, "LAK": 1.0}], "agreement": {"margin": 8.0, "all methods": {"on_each_member's_sign": {"agree": 0, "disagree": 0, "too_close_to_tell": 4}, "on_each_pair's_order": {"agree": 0, "disagree": 0, "too_close_to_tell": 6}}, "TASK against r²SCAN": {"on_each_member's_sign": {"agree": 0, "disagree": 0, "too_close_to_tell": 4}, "on_each_pair's_order": {"agree": 0, "disagree": 0, "too_close_to_tell": 6}, "mean_difference": 0.25, "mean_absolute_difference_as_percent_of_the_mean_size": null, "mean_absolute_difference_in_changes_between_members_as_percent_of_their_mean_size": null}, "LAK against r²SCAN": {"on_each_member's_sign": {"agree": 0, "disagree": 0, "too_close_to_tell": 4}, "on_each_pair's_order": {"agree": 0, "disagree": 0, "too_close_to_tell": 6}, "mean_difference": 0.25, "mean_absolute_difference_as_percent_of_the_mean_size": null, "mean_absolute_difference_in_changes_between_members_as_percent_of_their_mean_size": null}, "HSE06 against r²SCAN": {"on_each_member's_sign": {"agree": 0, "disagree": 0, "too_close_to_tell": 3}, "on_each_pair's_order": {"agree": 0, "disagree": 0, "too_close_to_tell": 3}, "mean_difference": -1.0, "mean_absolute_difference_as_percent_of_the_mean_size": null, "mean_absolute_difference_in_changes_between_members_as_percent_of_their_mean_size": null}}}, {"quantity": "the rise of the vertical absorption edge with holes, at the undoped lattice, in eV", "methods_and_checks": ["Plane-wave PAW calculations in VASP 6.6.1 (our patched build) of ordered supercells with the undoped lattice, on r²SCAN's structures (with rVV10 in a layered host), with no spin–orbit coupling. Our own script unfolds their bands onto the host's. None of these functionals has the carriers' dynamical screening, which narrows a real doped crystal's gap, and only the hybrid has part of their exchange. The rise of the absorption edge, or of the Fermi level over the valence edge, missed our check: for 10 donors in oxides and GaN, HSE06's was always above the measured one, by a median of 0.24 eV, or 82%, and the meta-GGAs' by 0.23 to 0.29 eV. It had the right order in 39 of the 41 pairs of one lab's samples that differ by over 0.05 eV."], "members": [{"member": "1.56% of the In sites (2.8×10²⁰ cm⁻³)", "r²SCAN": 0.214, "TASK": 0.21, "LAK": 0.191}, {"member": "3.12% of the In sites (5.6×10²⁰ cm⁻³)", "HSE06": 0.346, "r²SCAN": 0.349, "TASK": 0.344, "LAK": 0.314}, {"member": "3.7% of the In sites (6.6×10²⁰ cm⁻³)", "HSE06": 0.375, "r²SCAN": 0.379, "TASK": 0.373, "LAK": 0.341}, {"member": "6.25% of the In sites (1.1×10²¹ cm⁻³)", "HSE06": 0.541, "r²SCAN": 0.542, "TASK": 0.538, "LAK": 0.489}], "agreement": {"margin": 0.03, "all methods": {"on_each_member's_sign": {"agree": 4, "disagree": 0}, "on_each_pair's_order": {"agree": 5, "disagree": 0, "too_close_to_tell": 1}}, "TASK against r²SCAN": {"on_each_member's_sign": {"agree": 4, "disagree": 0}, "on_each_pair's_order": {"agree": 5, "disagree": 0, "too_close_to_tell": 1}, "mean_difference": -0.00475, "mean_absolute_difference_as_percent_of_the_mean_size": 1.3, "mean_absolute_difference_in_changes_between_members_as_percent_of_their_mean_size": 0.7}, "LAK against r²SCAN": {"on_each_member's_sign": {"agree": 4, "disagree": 0}, "on_each_pair's_order": {"agree": 5, "disagree": 0, "too_close_to_tell": 1}, "mean_difference": -0.0372, "mean_absolute_difference_as_percent_of_the_mean_size": 10.0, "mean_absolute_difference_in_changes_between_members_as_percent_of_their_mean_size": 9.2}, "HSE06 against r²SCAN": {"on_each_member's_sign": {"agree": 3, "disagree": 0}, "on_each_pair's_order": {"agree": 2, "disagree": 0, "too_close_to_tell": 1}, "mean_difference": -0.00267, "mean_absolute_difference_as_percent_of_the_mean_size": 0.6, "mean_absolute_difference_in_changes_between_members_as_percent_of_their_mean_size": 1.6}}}, {"quantity": "the lattice's mean linear strain over the dopants' density, in Å³", "methods_and_checks": ["r²SCAN in VASP 6.6.1 (our patched build): the stress of an ordered supercell, relaxed at the undoped lattice, over the host's stiffness. Against measured lattices, for 17 dopants in Si, Ge, diamond, GaAs, GaSb and two oxides, the median error in the strain over the dopants' density was 0.25 Å³, or 9%, with every sign right, which passed our check. In those oxides, Nb's in SrTiO₃ was 1% too large, and Sn's in In₂O₃ 37% too small. It has no layered host."], "members": [{"member": "1.56% of the In sites (2.8×10²⁰ cm⁻³)", "r²SCAN": -0.62}, {"member": "3.12% of the In sites (5.6×10²⁰ cm⁻³)", "r²SCAN": -0.54}, {"member": "3.7% of the In sites (6.6×10²⁰ cm⁻³)", "r²SCAN": -0.56}, {"member": "6.25% of the In sites (1.1×10²¹ cm⁻³)", "r²SCAN": -0.55}]}]}